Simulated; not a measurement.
{"what": "The least recoil energy that knocks F off a surface, as in sputtering and in the ion step of plasma atomic layer etching", "surface": "bare amorphous InGaZnO₄, then modified (added HF: 4 in the cell, or 3.4 per nm²)", "kick": "It's given to the F atom, along the outward normal.", "series": "Other records change the material, its ending, the modifier, its coverage, the kicked atoms or the angle.", "method": "Born–Oppenheimer molecular dynamics in plane-wave PAW DFT, with r²SCAN in VASP, a cutoff of 400 eV and no dipole correction. It has Γ alone, Gaussian smearing of 0.08 eV, whose free energy it follows, and the PAW files F, Ga_d, H, In_d, O and Zn.", "search": "The kicked atoms are given one common velocity, and the rest start still, at 0 K. Velocity Verlet moves them on VASP's forces, with no thermostat and a time step that keeps each move under about 0.1 Å. As bonds stretch, the electrons are solved again from spin-polarised starts, and a lower state is taken. A trial near the threshold then goes back to about where that state became the lower. The energy that it still gains is added to the outward motion of the kicked atoms and their ligands. A trial ends once the leading atom has turned back, or has come clear, with whatever it carries, by 2.5 Å more than the covalent radii's sum and at least 4 Å, or by 0.8 Å less once it's over the whole slab and pulled by under 0.2 eV/Å. One that does neither in 1.6 ps or 700 steps, or that nears the slab's next image, counts as not leaving. One that is clear counts as leaving if it has energy to spare. That is its kinetic energy along the normal, less the binding that remains and the numerical drift of the total energy, of which a hot molecule, or one with atoms that weren't kicked, is charged only its rise's share. The binding comes from the slab and the fragment calculated apart, each neutral and as it stands. Kicks are tried until one that takes it off and one that doesn't lie within 6%. That assumes that a stronger kick never does less, which can fail where the atom runs into others or can take them with it. Where that seemed likely, a weaker kick was tried too.", "limits": "This is one site and one direction, and counts only the first flight. What leaves is taken to be neutral, and the electrons stay in their lowest state that was found. Their total spin is free to change, which a real flight may be too quick for, and would then cost more. There are no vibrations, which would spread the threshold, and no spin–orbit coupling, which would lower it for a heavy open-shell atom. It isn't the ion energy at which sputtering begins, since an ion passes on only part of its energy, and that has to be turned outwards.", "check_against_measurements": "Three thresholds in r²SCAN were checked against electron-beam damage. A threshold's largest part is the energy to free an atom, which was checked by 24 elements' cohesive energies, without zero-point or spin–orbit terms. In r²SCAN those are a mean of 0.36 eV (6%) off, and the differences between elements 0.51 eV (25%), of which 94% have the right sign. The three thresholds meet the marks that were set beforehand, and those differences miss theirs, of 20%. Neither check has a surface of this sort, so it's unchecked.", "slab": "Ga₁₂In₁₂Zn₁₂F₄H₁₀O₅₁, over 116 Å². The slab was cut from a glass that the learned potential PET-MAD-S 1.6 quenched from the melt, and that r²SCAN+rVV10 relaxed to zero stress. Its lower part is held, and carries three split water molecules. That potential placed the water, and annealed the slab, and r²SCAN+rVV10 then chose among several forms. Of the surface before its modification: This is one patch of 1.2 nm² of one glass, whose sites differ from each other and from other patches'. The modified layer is the lowest, in r²SCAN+rVV10 in our DFT code, of those that learned potentials proposed after 6,179 trial structures. A plasma leaves a layer that is less ordered, and often thicker. Its lattice is r²SCAN+rVV10's, from our DFT code. Its free atoms were relaxed in r²SCAN in VASP, to a largest force of 0.02 eV/Å.", "threshold_in_r²SCAN": {"eV": 6.27, "between_eV": [6.189, 6.529], "found": "where the spare energy vanishes, by interpolation", "the_F_leaves_just_above_it_as": "F", "ratio_to_the_frozen_removal_energy": 1.19, "note": "After a kick of 6.189 eV, F comes clear, but too slowly along the normal to get away. It then still has 0.5 eV of sideways motion, and wasn't followed further, so it might bounce off, and a kick under this threshold remove it in the end."}, "doubts": ["Some of these results are doubtful; see the notes after them."], "the_kicked_atoms": {"about": "In r²SCAN, before the kick. Bonds are judged by distance, up to 1.25 times the covalent radii's sum, but none is counted between a compound's cations, and only one for an H on a non-metal. Bader's charges scatter by about 0.1 e between like atoms.", "kicked_mass_Da": 19.0, "depth_of_the_F_under_the_highest_atom_Å": 0.9, "bonds_to_the_rest_Å": {"F–In": [2.05]}, "Bader_charges_e": {"the_kicked_F": -0.76, "mean_of_the_atoms_that_hold_it": {"In": 1.99}}, "the_slab's_gap_on_these_k_points_eV": 2.12}, "frozen_removal_energy": {"about": "The energy to take the kicked atoms far away with every atom frozen, theirs and the slab's, as single points on the r²SCAN structure. The slab and the free atoms are each neutral, and each the lowest that a few starting spins led to. The other methods start from r²SCAN's electronic states, and only rVV10 has long-range dispersion. Nothing relaxes, so it's more than a desorption energy.", "eV": {"r²SCAN": 5.29, "r²SCAN+rVV10": 5.33, "PBEsol": 5.35, "RPBE": 4.88, "HSE06": 5.17}, "the_methods": "agree that it costs energy", "spread_eV": 0.47, "spread_%_of_r²SCAN's": 8.8, "moments_in_r²SCAN_μB": {"free F": 1, "the slab that is left": 1.0}}, "trials_in_r²SCAN": [{"kick_eV": 6.189, "outcome": "F comes clear, but would fall back", "after_fs": 96, "steps_calculated": 67, "highest_rise_Å": 4.46, "kinetic_energy_along_the_normal_eV": 0.91, "binding_that_remains_eV": 1.07, "spare_eV": -0.11, "gained_by_changes_of_spin_state_eV": 0.01, "drift_of_the_total_energy_%_of_the_kick": -0.8}, {"kick_eV": 6.529, "outcome": "F leaves", "after_fs": 76, "steps_calculated": 54, "highest_rise_Å": 4.05, "kinetic_energy_along_the_normal_eV": 1.42, "binding_that_remains_eV": 1.08, "spare_eV": 0.34, "gained_by_changes_of_spin_state_eV": 0.01, "drift_of_the_total_energy_%_of_the_kick": -0.1}, {"kick_eV": 7.705, "outcome": "F leaves", "after_fs": 58, "steps_calculated": 44, "highest_rise_Å": 3.81, "kinetic_energy_along_the_normal_eV": 2.77, "binding_that_remains_eV": 1.14, "spare_eV": 1.64, "gained_by_changes_of_spin_state_eV": 0.01, "drift_of_the_total_energy_%_of_the_kick": -0.2}], "the_slowest_flight_that_left": {"about": "In r²SCAN, after the kick of 6.529 eV. The rise, the kinetic energy and the pull are along the normal, for the centre of mass of the kicked atoms with any ligands that hung on them, less any that have broken away. Their moment is that within the PAW spheres, which hold only part of it.", "columns": ["fs", "rise_Å", "kinetic_energy_eV", "the_cell's_potential_energy_eV", "pull_back_eV_per_Å", "moment_μB"], "rows": [[6.73, 0.54, 5.86, 0.66, 2.04, 0.0], [14.03, 1.07, 4.66, 1.75, 2.32, 0.0], [20.78, 1.51, 3.73, 2.52, 1.98, 0.0], [29.66, 2.02, 2.85, 3.22, 1.49, 0.0], [40.16, 2.55, 2.22, 3.71, 0.91, 0.29], [50.66, 3.03, 1.86, 3.94, 0.59, 0.36], [62.66, 3.53, 1.6, 4.08, 0.43, 0.4], [76.16, 4.05, 1.42, 4.22, 0.19, 0.44]], "hardest_pull_eV_per_Å": 2.33, "at_a_rise_of_Å": 0.89, "as_F_comes_clear": {"angle_from_the_normal_deg": 30, "kinetic_energy_of_its_sideways_motion_eV": 0.46, "kinetic_energy_of_the_slab_eV": 0.42, "largest_move_of_an_atom_of_the_slab_Å": 0.79}}, "least_energy_of_a_particle_that_could_give_the_kick": {"about": "By the kinematics of one elastic head-on collision, from the r²SCAN threshold. They hold only for one direct hit from behind the atom, as by an electron that has crossed a thin foil, and aren't thresholds for a plasma's ions.", "an_ion_eV": {"He": 10.9, "Ne": 6.28, "Ar": 7.18, "Kr": 10.4, "Xe": 14.2}, "an_electron_keV": 51.7}, "tests_of_the_method": {"The frozen removal energy in r²SCAN on a shifted 2×2 mesh": {"eV": 5.43, "difference_eV": 0.14, "difference_%": 2.6}}, "structure": {"about": "In Å, with atoms counted from 0.", "cell": [[10.829, 0.0, 0.0], [0.318, 10.751, 0.0], [0.0, 0.0, 26.0]], "symbols": ["O", "O", "Zn", "Zn", "O", "In", "In", "O", "O", "O", "Zn", "O", "O", "In", "Ga", "Ga", "O", "O", "O", "O", "O", "Zn", "O", "In", "In", "O", "O", "O", "O", "In", "O", "In", "Zn", "O", "Ga", "Zn", "In", "O", "Zn", "O", "O", "H", "H", "O", "H", "H", "O", "H", "H", "In", "O", "O", "O", "O", "Ga", "O", "O", "Zn", "O", "O", "Ga", "O", "O", "O", "O", "Ga", "Ga", "In", "Zn", "O", "Zn", "In", "In", "Ga", "O", "O", "O", "O", "Ga", "O", "O", "Zn", "O", "Zn", "O", "O", "O", "O", "O", "Ga", "O", "Ga", "Ga", "H", "H", "F", "H", "H", "F", "F", "F"], "positions": [[8.868, 9.608, 3.05], [4.489, 2.702, 5.114], [3.717, 7.121, 3.902], [6.086, 3.032, 4.03], [6.423, 4.947, 3.963], [3.377, 4.463, 5.578], [2.622, 1.39, 5.402], [1.716, 3.176, 5.243], [3.888, 10.652, 4.162], [0.259, 7.92, 5.051], [0.766, 6.134, 4.088], [2.601, 5.678, 4.016], [10.501, 5.272, 5.447], [7.698, 0.346, 4.124], [4.83, 9.322, 5.173], [9.493, 8.29, 4.071], [5.386, 7.717, 4.442], [3.435, 8.628, 6.243], [8.09, 4.944, 6.619], [6.345, 10.305, 5.376], [8.415, 7.617, 5.45], [1.709, 9.127, 5.236], [9.246, 10.39, 5.787], [6.727, 6.307, 5.645], [10.23, 7.105, 6.838], [7.258, 2.042, 5.269], [2.184, 5.177, 7.183], [3.678, 0.929, 7.12], [9.913, 2.411, 6.734], [0.573, 3.853, 6.89], [4.987, 5.459, 6.582], [7.68, 9.351, 6.783], [4.381, 7.154, 7.381], [0.994, 0.127, 5.881], [10.218, 0.599, 6.681], [8.079, 2.971, 6.749], [5.629, 1.426, 6.6], [6.286, 7.765, 7.385], [2.419, 8.978, 7.968], [6.467, 2.804, 7.964], [10.09, 6.826, 2.95], [9.985, 6.903, 2.0], [9.552, 5.044, 5.396], [6.706, 1.677, 2.732], [6.159, 1.301, 2.038], [6.772, 5.285, 3.134], [2.513, 8.651, 3.381], [1.832, 8.44, 2.737], [3.297, 10.146, 3.561], [2.28, 5.461, 9.279], [0.577, 8.483, 7.898], [3.289, 7.318, 8.945], [10.399, 5.523, 8.217], [7.165, 5.711, 9.209], [10.287, 9.328, 9.091], [8.782, 8.324, 8.425], [6.603, 0.087, 7.972], [5.652, 4.568, 8.313], [3.008, 10.124, 9.331], [1.535, 2.379, 8.177], [2.895, 1.198, 8.869], [9.979, 0.334, 8.527], [4.239, 4.629, 9.687], [4.421, 1.671, 9.905], [8.926, 3.281, 9.209], [8.666, 4.966, 8.441], [7.138, 7.556, 9.128], [6.5, 1.237, 9.615], [4.07, 8.604, 10.244], [3.084, 8.937, 11.891], [9.234, 0.323, 11.797], [1.573, 2.644, 12.148], [10.744, 2.135, 9.482], [4.729, 3.267, 10.792], [6.943, 6.078, 13.427], [8.337, 7.845, 11.255], [1.621, 1.365, 10.551], [10.215, 6.68, 12.928], [8.381, 3.318, 11.01], [7.746, 10.806, 11.089], [1.064, 4.182, 10.595], [-0.506, 8.343, 12.094], [9.744, 2.111, 11.478], [1.921, 10.292, 11.166], [3.675, 3.21, 12.347], [6.584, 2.927, 11.014], [5.981, 8.56, 10.158], [9.082, 4.904, 11.545], [10.833, 9.665, 10.84], [8.387, 6.387, 12.428], [0.923, 4.324, 13.226], [7.067, 9.174, 11.539], [10.96, 5.356, 11.777], [6.474, 6.915, 13.579], [0.453, 4.341, 14.068], [1.646, 11.641, 13.17], [3.628, 9.161, 12.658], [3.836, 3.917, 12.987], [1.037, 6.733, 10.746], [-1.323, 9.783, 13.216], [6.104, 8.951, 13.035]], "held_atoms": [0, 1, 2, 3, 4, 5, 6, 7, 8, 9, 10, 11, 12, 13, 14, 15, 16, 17, 18, 19, 20, 21, 22, 23, 24, 25, 26, 27, 28, 29, 30, 31, 32, 33, 34, 35, 36, 37, 38, 39, 40, 41, 42, 43, 44, 45, 46, 47, 48], "kicked_atoms": [95], "direction_of_the_kick": [0, 0, 1], "moves_of_over_0.2_Å_by_the_end_of_the_trial_at_6.529_eV": {"In 71": [-0.01, 0.04, 0.23], "O 76": [-0.23, -0.11, 0.45], "Zn 83": [-0.02, -0.2, -0.13], "H 94": [0.12, 0.12, 0.22], "F 95": [0.15, 1.18, 4.05], "H 97": [0.36, -0.67, 0.23]}}, "notes_on_the_results": {"doubts": ["At 6.189 eV much binding remained where the trajectory stopped, 1.07 eV (17% of the kick). That usually means that the fragment still shares charge with the slab, which r²SCAN exaggerates. Any further loss to the slab is neglected.", "At 6.529 eV much binding remained where the trajectory stopped, 1.08 eV (17% of the kick). That usually means that the fragment still shares charge with the slab, which r²SCAN exaggerates. Any further loss to the slab is neglected."]}, "run_times": ["r²SCAN relaxation in VASP (101 atoms): 985 s on 32 vCPUs (AMD EPYC).", "single point in VASP (r²SCAN), 7 runs (100 to 101 atoms): 103 to 550 s each on 32 vCPUs (AMD EPYC, Intel Xeon).", "single points of a free atom or molecule in VASP, in several spin states (r²SCAN) (1 atoms): 45 s on 16 vCPUs (AMD EPYC).", "a leg of a r²SCAN trajectory in VASP, 9 runs (101 atoms): 1,456 to 4,725 s each on 32 vCPUs (AMD EPYC, Intel Xeon).", "single points in VASP (r²SCAN, r²SCAN+rVV10, PBEsol, RPBE), 2 runs (100 to 101 atoms): 183 to 456 s each on 32 vCPUs (AMD EPYC, Intel Xeon).", "single points of a free atom or molecule in VASP, in several spin states (r²SCAN, r²SCAN+rVV10, PBEsol, RPBE) (1 atoms): 59 s on 16 vCPUs (AMD EPYC).", "r²SCAN single point in VASP, with Bader's charges by critic2 (101 atoms): 138 s on 32 vCPUs (Intel Xeon).", "single points in VASP (r²SCAN, HSE06), 2 runs (100 to 101 atoms): 835 to 1,552 s each on 32 vCPUs (AMD EPYC).", "single points of a free atom or molecule in VASP, in several spin states (r²SCAN, HSE06) (1 atoms): 47 s on 16 vCPUs (AMD EPYC)."]}